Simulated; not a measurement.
{"formula": "Cs2ZnGe3Te8", "space_group": "P2_12_12_1", "property": "relaxed structure and ground state", "method": {"name": "vdW-DF3-opt2", "program": "VASP 6.6.1", "in_general": "The crystal is relaxed with density functional theory in VASP, a plane-wave PAW code, using vdW-DF3-opt2, a nonlocal van der Waals functional, with spin. DFT starts from a learned potential's guess (PET-MAD or PET-OMat) where that lies near the starting structure, and from the starting structure too where the guess goes far. A few collinear magnetic orders are tried wherever a moment survives, and the relaxation keeps the starting symmetry unless such an order lowers it. All this is at 0 K, for perfectly ordered crystals, without zero-point energy, spin–orbit coupling or a Hubbard U. VASP gives the energies, forces and stresses, and our own optimiser moves the atoms and the cell, with the stress corrected for the finite cutoff.", "caveats": ["Spin–orbit coupling, which is left out, may narrow or close this gap. In our tests on 257 tellurides, pooled over methods from PBE and r²SCAN to hybrids and G₀W₀, it took 0.2 eV off the gap in the median, and up to 0.6."]}, "structure": {"cell": {"a": 8.156, "b": 12.981, "c": 18.805}, "sites": [["Cs", "4a", 0.2503, 0.1094, 0.4511], ["Cs", "4a", 0.2313, 0.8208, 0.3488], ["Zn", "4a", 0.0143, 0.0018, 0.1566], ["Ge", "4a", 0.0007, 0.5101, 0.8488], ["Ge", "4a", 0.2276, 0.5756, 0.5192], ["Ge", "4a", 0.2476, 0.5613, 0.1741], ["Te", "4a", 0.009, 0.8748, 0.544], ["Te", "4a", 0.014, 0.8762, 0.7588], ["Te", "4a", 0.028, 0.1209, 0.2723], ["Te", "4a", 0.0415, 0.1287, 0.0453], ["Te", "4a", 0.2357, 0.3732, 0.5403], ["Te", "4a", 0.2395, 0.3734, 0.3414], ["Te", "4a", 0.2448, 0.1382, 0.6525], ["Te", "4a", 0.2641, 0.3595, 0.154]], "relaxed_in": "vdW-DF3-opt2", "starting_structure": "a measured one from the Crystallography Open Database", "before_relaxation": {"space_group": "P2_12_12_1", "cell": {"a": 8.134, "b": 13.114, "c": 18.826}, "sites": [["Cs", "4a", 0.2474, 0.1158, 0.4498], ["Cs", "4a", 0.2467, 0.8198, 0.3487], ["Zn", "4a", 0.0118, 0.0002, 0.1543], ["Ge", "4a", 0.004, 0.5141, 0.847], ["Ge", "4a", 0.2366, 0.57, 0.517], ["Ge", "4a", 0.2428, 0.5558, 0.1761], ["Te", "4a", 0.0087, 0.8841, 0.5472], ["Te", "4a", 0.0134, 0.8905, 0.7621], ["Te", "4a", 0.0201, 0.1203, 0.268], ["Te", "4a", 0.0296, 0.1245, 0.0426], ["Te", "4a", 0.2394, 0.3754, 0.5457], ["Te", "4a", 0.2402, 0.3736, 0.3427], ["Te", "4a", 0.2434, 0.1342, 0.6518], ["Te", "4a", 0.2457, 0.3614, 0.1473]]}}, "values": {"volume_Å3_per_atom": 35.55, "density_g_per_cm3": 5.24, "formation_energy_eV_per_atom": -0.388, "band_gap_eV": 0.34, "least_direct_gap_eV": 0.35, "magnetic_order": "none"}, "measured": ["Measured at an unlisted temperature: a = 8.134 Å, b = 13.114 Å and c = 18.826 Å (Morris et al., Chemistry of Materials, 2013; COD 4001808). The relaxed volume is 0.9% smaller. In the measured cell, the relaxed fractional coordinates put every atom within 0.20 Å of its measured place."], "notes_on_the_results": {"notes": ["Relaxed Cs₂ZnGe₃Te₈: space group P2_12_12_1, 56 atoms in the primitive cell, 35.55 Å³ per atom, 5.24 g/cm³", "Neighbours: Cs1 has 9 Te at 3.81 to 4.21 Å and 1 Cs at 4.21 Å. Cs2 has 10 Te at 3.74 to 4.47 Å and 1 Cs at 4.21 Å [1 more Te at 4.76 Å]. Zn has 4 Te (1 at 2.66, 2 at 2.67 and 1 at 2.68 Å) [ZnTe₄ tetrahedron, angles 98 to 118°]. Ge1, Ge2 and Ge3 have 4 Te at 2.58 to 2.67 Å [GeTe₄ tetrahedron, angles 98 to 117°]. Te1 and Te5 have 2 Ge at 2.66 to 2.67 Å (80 to 99° apart) and 3 Cs at 3.82 to 4.21 Å. Te2 and Te8 have 2 Ge at 2.64 to 2.67 Å (80 to 97° apart) and 2 Cs at 3.99 to 4.15 Å. Te3 and Te4 have 1 Ge at 2.58 to 2.60 Å, 1 Zn at 2.67 Å (Ge–Te–Zn 96 to 98°) and 3 Cs at 3.82 to 4.47 Å. Te6 has 1 Ge at 2.61 Å, 1 Zn at 2.66 Å (Ge–Te–Zn 106°) and 1 Cs at 4.00 Å. Te7 has 1 Ge at 2.60 Å, 1 Zn at 2.68 Å (Ge–Te–Zn 98°) and 2 Cs at 3.74 and 3.81 Å. The shortest Ge–Ge distance is 3.42 Å and Zn–Ge 3.91 Å.", "Formation energy: −0.388 eV per atom, from bcc Cs (space group Im-3m), hcp Zn (space group P6_3/mmc), Ge (space group Fd-3m) and trigonal Te (space group P3_121).", "Magnetism: no moments survive from a start with parallel spins.", "Band gap (vdW-DF3-opt2): 0.34 eV, indirect, from Γ to a point near k = (0, 0.29, 0). At their nearest, the two edges' k-points lie 0.14 Å⁻¹ apart. The least direct gap is 0.35 eV, at Γ. Spin–orbit coupling, which is left out, may narrow or close this gap. In our tests on 257 tellurides, pooled over methods from PBE and r²SCAN to hybrids and G₀W₀, it took 0.2 eV off the gap in the median, and up to 0.6. Here k is in the reciprocal axes of the conventional cell."]}, "run_times": {"this_calculation": ["The learned potential PET-MAD, first guess at the structure, which DFT may not use (56 atoms): 23 s on 4 vCPUs (AMD EPYC).", "VASP, vdW-DF3-opt2 single point, 2 runs (56 atoms): 12 min (4 k-points, spin-polarised, light settings) and 25 min (16 k-points) on 32 vCPUs (AMD EPYC).", "The learned potential PET-OMat, finite-difference Hessian to precondition DFT's relaxation, 2 runs (56 atoms): 19 to 23 s each on 4 vCPUs (AMD EPYC).", "VASP, vdW-DF3-opt2 relaxation, 2 runs (56 atoms): 49 min (12 k-points, 4 steps) and 1.8 h (6 k-points, 8 steps) on 32 vCPUs (Intel Xeon).", "VASP, vdW-DF3-opt2 single point with band energies (56 atoms, 12 k-points, bands at 50 k-points): 1.8 h on 32 vCPUs (Intel Xeon).", "Together these used 160 vCPU-hours."]}}